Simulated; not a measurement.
{"formula": "Hf2ZrNi3PdAs4", "space_group": "Pm", "property": "orbital make-up of the electronic states", "method": {"name": "r²SCAN, with Löwdin's projections of the states", "program": "our DFT code", "known_error": "In our tests on 61 crystals, our DFT code and VASP agreed within 0.05 eV on a centre and 1 point on a share nine times in ten, but another choice of orbitals often changes a share by 10 to 60% of itself, and typically moves a centre by 0.1 eV, or by 0.3 for an early metal's d and 0.7 for a metal's p."}, "notes": ["Our DFT code projects the states on free atoms' orbitals, made orthogonal by Löwdin's method, and our own script averages over energy, so counts and shares are approximate.", "A shell's centre is the mean energy of the middle 80% of its filled states, over all its element's atoms, and its marks are the means around their 10% and 90% points. Its count includes its share of the bonds, so a formally empty shell has one too.", "Energies are from the Fermi level, and states are counted down to −12 eV, or −17 for Hf 5d, Zr 4d, As 4s and As 4p. A shell may have gaps between its marks, so its centre is a mean and needn't be a level. Weight in a distant band can pull a mark far out, and the centre too.", "Densities of states are of both spins, and are converged to about 5%, except beside narrow peaks and in dips. Those at the Fermi level are averaged over about 0.1 eV, so beside a steep edge they take in its tail.", "The rest of the states lies in shells that aren't named, such as most elements' outer s, or in no orbital, as between the atoms. Most metals' empty p shells aren't projected on, so their neighbours' counts and shares take in part of that weight.", "These states are calculated without spin–orbit coupling, which would split Hf 5d."], "structure": {"cell": {"a": 6.491, "b": 3.833, "c": 7.256, "beta": 91.15}, "sites": [["Hf", "1a", 0, 0, 0], ["Hf", "1b", 0.0599, 0.5, 0.621], ["Zr", "1a", 0.5087, 0, 0.1441], ["Ni", "1a", 0.3792, 0, 0.7612], ["Ni", "1a", 0.9204, 0, 0.3691], ["Ni", "1b", 0.1666, 0.5, 0.2551], ["Pd", "1b", 0.6808, 0.5, 0.8707], ["As", "1a", 0.2935, 0, 0.4437], ["As", "1a", 0.7675, 0, 0.666], ["As", "1b", 0.2879, 0.5, 0.941], ["As", "1b", 0.7939, 0.5, 0.2191]], "relaxed_in": "r²SCAN", "starting_structure": "a calculated one from the Open Quantum Materials Database"}, "values": {"filled_shells": {"Hf 5d": {"electrons_per_atom": 3.1, "centre_eV": -3.35, "lower_mark_eV": null, "upper_mark_eV": -0.8}, "Zr 4d": {"electrons_per_atom": 3.2, "centre_eV": -3.05, "lower_mark_eV": -8.0, "upper_mark_eV": -0.7}, "Ni 3d": {"electrons_per_atom": 8.9, "centre_eV": -2.3, "lower_mark_eV": -4.1, "upper_mark_eV": -1.0}, "Pd 4d": {"electrons_per_atom": 9.1, "centre_eV": -4.02, "lower_mark_eV": -5.7, "upper_mark_eV": -2.0}, "As 4s": {"electrons_per_atom": 1.5, "centre_eV": -12.29, "lower_mark_eV": -13.2, "upper_mark_eV": -8.0}, "As 4p": {"electrons_per_atom": 3.8, "centre_eV": -4.47, "lower_mark_eV": -6.6, "upper_mark_eV": -1.5}}, "states_at_the_fermi_level_per_eV_per_atom": 0.13, "mean_states_per_eV_per_atom_in_ranges_from_the_fermi_level": {"−1.5 to 0 eV": 0.59, "−0.3 to 0 eV": 0.16, "0 to 0.3 eV": 0.37, "0 to 1.5 eV": 0.48}, "shares_at_the_fermi_level_percent": {"Ni 3d": 31, "Hf 5d": 24, "Zr 4d": 17, "As 4p": 17, "Pd 4d": 4, "As 4s": 1, "the rest": 5}, "states_at_the_fermi_level_per_eV_per_atom_of_its_element": {"Hf 5d": 0.17, "Zr 4d": 0.25, "Ni 3d": 0.15, "Pd 4d": 0.057, "As 4s": 0.005, "As 4p": 0.062}}, "ground_state": {"method": "r²SCAN", "program": "our DFT code", "energy_above_hull_meV_per_atom": 27, "magnetic_order": "none"}, "notes_on_the_results": {"notes": ["Part of Hf 5d lies far down, among the s bands, which pull its lower mark down to −8.8 eV, so that isn't given as a value.", "Within 1.5 eV of the Fermi level the density of states, per eV and atom and averaged over about 0.1 eV, is highest (1.02) at −0.75 eV. Within 1.5 eV of the Fermi level it is lowest (0.13) at −0.05 eV."]}, "run_times": {"this_property": ["Our DFT code, r²SCAN single point with density of states (11 atoms, 270 k-points, 1,530-point k-mesh for the density of states): 1.7 min on 16 vCPUs (AMD EPYC)."]}}